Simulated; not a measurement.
{"film": "amorphous In–Ga oxide (In:Ga = 3:1)", "defect": "an oxygen vacancy", "method": "Plane-wave PAW DFT in VASP 6.6.1, with the potentials In_d, Ga_d_GW, Zn, O and H, at 450 eV, in a periodic amorphous cell of about 72 metal atoms, made self-consistent at the one k-point (¼, ¼, ¼). Each run begins with a rough one in PBEsol, which in a charged cell gives a BRMIX warning, as it starts from neutral atoms. Every run is a single point at a structure that r²SCAN relaxed in our DFT code, in a cell that a learned potential had quenched. A defect's structure is a minimum from a search about one site. It needn't be the lowest there, nor its charge the stable one. The cell has one defect for about 100 O, and a uniform background cancels any charge. Its O are matched to the perfect film's by the least movement, which also names any vacant site, and a distance from the defect is from the nearest of that site and its H. r²SCAN and LAK are meta-GGAs, and HSE06 is a screened hybrid. A shift is a core electron's binding energy, as XPS sees it, less its element's mean in the perfect cell. An initial-state shift has no hole, and is that of the depth of r²SCAN's 1s level, for the metals too. A shift with the hole comes from the cost in total energy of taking an electron from one atom's O 1s, In 3d, Ga 2p or Zn 2p shell and out of the cell, while the valence electrons relax, without spin, and the atoms and the other core electrons are held. That cost less the 1s level's depth is set against its mean over eight O, or two atoms of that metal, drawn at random from the perfect cell, and the difference is added to the initial-state shift. A defect's cell is aligned with the perfect one on the levels of the half of the atoms that lie furthest from the defect. The atoms described are any hydroxyl's O, the nearest metal to any H on metal and, where electrons are trapped, the nearby metal or pair of metals whose spheres gain most s electrons in r²SCAN. Beside an H, those must also match the metals that hold the electrons in our DFT code. If that leaves no O or no metal, the most changed one is added, which is that within 4 Å whose 1s level the defect moves most, up or down. In, Ga and Zn count as bonded to O within 2.65, 2.35 and 2.5 Å, and to H within 2.45, 2.2 and 2.25, and H to O within 1.3.", "film's_making": "The film is modelled by 8 cubic, periodic and stoichiometric cells of 180 atoms, with no surface and no hydrogen of their own. A learned potential cooled each from a melt, at 10 K/ps from 1,900 to 700 K, at no pressure. r²SCAN relaxed the cells to zero pressure, though a cube keeps a shear stress of about 1 GPa, and aged them: it put a vacancy (neutral, and +2) or a proton at each O, or a hydride beside each metal atom, relaxed, undid that and relaxed again, and kept any form that was over 0.04 eV lower with no O–O or metal–metal bond. A wider search can still find lower ones. A sputtered or ALD film isn't made so, and its structure may differ.", "known_errors": "An initial-state shift can have the wrong sign beside a defect: in our first 450 or so defects, r²SCAN's hole added 0.4 to 1.0 eV at a hydroxyl, and took 0.3 to 1.0 eV from a metal with trapped electrons, 0.2 ± 0.1 from a hydride's metal and 0.1 ± 0.2 from an O beside a vacancy. Beside a charged defect that was alone, with no free carriers, the shifts would be roughly 0.2 eV higher for each positive charge and lower for each negative one, which can be 100% of them, and that isn't added. The few drawn atoms leave the zero of the shifts with a hole unsure by about 0.04 eV, or 8% of a shift of 0.5 eV. In five defects' cells, a cutoff of 600 eV or four k-points moved r²SCAN's shifts by at most 0.01 eV, or 2% of their mean size. Between gases, such shifts were within about 5% of those of PySCF with all electrons, though each metal had only two or three gases. No larger cell was tried, and no second code has repeated a film.", "lab_check": "Against hydroxyls' measured O 1s shifts in eight crystalline hydroxides and oxyhydroxides, r²SCAN's were 14% (0.16 eV) off on average, mostly too small, which passes our bar of 25%. LAK's and HSE06's were 12% off. In amorphous InGaZnO₄, ZnGa₂O₄ and ZnAl₂O₄, seven separations of O 1s from a metal's line, less the same in that metal's own oxide, were 92% (0.23 eV) off in r²SCAN, which misses that bar, though the sources themselves scatter by 0.1 to 0.3 eV. The shifts of metal–metal bonds in GaSe and InSe had the right sign and were 33% too small, but are too few for a test. No shift at a vacancy or a hydride was checked.", "series": "XPS shifts: oxygen vacancies in amorphous In–Ga oxide (In:Ga = 3:1)", "cell": {"name": "cell 1, site 98", "atoms_with_no_defect": "In54 Ga18 O108", "side_Å": 13.27, "film's_density_g/cm³": 6.51}, "charge": "0", "metals_about_the_vacant_site_in_the_perfect_film": "In2Ga", "atoms_within_4_Å_of_the_defect_or_described_below,_by_their_numbers_in_this_cell,_xyz_in_Å": "the vacant site: 0.00 0.00 0.00; Ga 64: -1.08 0.98 0.71; In 21: 1.07 -1.65 0.48; In 29: 0.74 0.76 -1.96; O 170: 1.37 -1.94 -1.54; O 108: 0.39 2.65 -0.95; O 128: -0.23 1.94 2.07; O 88: 2.35 -0.41 1.55; O 102: -2.43 -0.10 1.67; Ga 66: 1.28 0.90 2.51; O 169: -1.25 0.51 -2.66; O 145: -2.33 2.12 -0.05; O 178: -0.27 -2.86 1.53; O 113: 2.84 0.49 -1.56; O 177: 0.35 -0.53 3.39; In 52: -1.40 -1.53 2.84; O 79: 2.59 2.15 1.41; In 20: -3.07 1.35 -1.95; In 36: 3.85 0.60 0.46", "about_this_form": ["In r²SCAN this form's highest filled level lies 0.3 to 0.7 eV under the conduction edge. "], "atoms": [{"line": "O 1s of atom 170", "is": "the most changed O within 4 Å", "neighbours_(and_how_many_O_each_metal_has)": "In at 2.07 Å (4 O), In at 2.15 Å (6 O), In at 2.20 Å (6 O)", "from_the_defect_Å": 2.83, "in_the_perfect_film": "In at 2.05 Å (5 O), In at 2.11 Å (6 O), In at 2.15 Å (6 O)", "moved_from_there_Å": 0.15, "initial-state_shift_in_r²SCAN_eV": 0.23, "of_which_the_change_from_the_perfect_film_eV": 0.28, "shift_with_the_hole_eV": {"r²SCAN": -0.21, "LAK": -0.23, "HSE06": -0.24}}, {"line": "Ga 2p of atom 64", "is": "a metal with a share of the trapped electrons", "neighbours": "O at 1.85, 1.87 and 1.97 Å; nearest metal Ga at 2.97 Å", "from_the_defect_Å": 1.62, "in_the_perfect_film": "O at 1.82, 1.83, 1.84 and 1.92 Å; nearest metal Ga at 2.98 Å", "moved_from_there_Å": 0.22, "s_electrons_gained_in_r²SCAN": 0.08, "initial-state_shift_in_r²SCAN_eV": 0.17, "of_which_the_change_from_the_perfect_film_eV": 0.28, "shift_with_the_hole_eV": {"r²SCAN": -0.6, "LAK": -0.63, "HSE06": -0.62}}], "other_atoms_within_4_Å": {"columns": "the atom (and its neighbours), its distance from the defect in Å, its initial-state shift in r²SCAN, and the change in that from the perfect film, in eV", "rows": ["In 21 (4 O, was 5 O) 2.02 0.20 0.49", "In 29 (4 O, was 5 O) 2.23 0.58 0.42", "O 108 (In2Ga) 2.84 0.26 0.17", "O 128 (InGa2) 2.84 0.08 0.06", "O 88 (In2Ga, was In3Ga) 2.85 0.15 0.10", "O 102 (In3Ga) 2.95 0.66 -0.07", "Ga 66 (5 O) 2.96 0.20 -0.05", "O 169 (In2Ga) 2.98 0.01 0.18", "O 145 (In2Ga) 3.15 0.10 -0.11", "O 178 (In4) 3.26 0.43 0.09", "O 113 (In4) 3.28 0.22 0.12", "O 177 (In2Ga) 3.45 -0.10 -0.06", "In 52 (5 O) 3.52 0.36 0.00", "O 79 (In2Ga2) 3.65 0.20 -0.09", "In 20 (6 O) 3.88 -0.33 0.01", "In 36 (6 O) 3.93 0.21 0.04"]}, "initial-state_shifts_in_r²SCAN_of_the_cell's_107_O": {"mean_change_from_the_perfect_film_of_the_11_within_4_Å_eV": 0.06, "greatest_eV": {"here": 1.21, "at_the_same_sites_in_the_perfect_film": 1.23}, "number_over_+0.8_eV": {"here": 3, "at_the_same_sites_in_the_perfect_film": 3}}, "mean_seconds_for_one_hole_on_16_vCPUs,_with_the_last_two_starting_from_r²SCAN's_orbitals": {"the start in PBEsol": 273, "r²SCAN": 402, "LAK": 510, "HSE06": 2282}, "run_times": ["r²SCAN ground state, with core levels and field gradients, in VASP, 2 runs (179 to 180 atoms): 640 to 792 s each on 16 vCPUs (AMD EPYC, Intel Xeon).", "single points with a core hole in r²SCAN, then LAK, then HSE06, in VASP, 2 runs (179 atoms): 2,823 to 4,117 s each on 16 vCPUs (AMD EPYC, Intel Xeon).", "LAK ground state, with core levels and field gradients, in VASP (179 atoms): 1,201 s on 16 vCPUs (AMD EPYC).", "HSE06 ground state, with core levels and field gradients, in VASP (179 atoms): 2,775 s on 16 vCPUs (AMD EPYC)."]}